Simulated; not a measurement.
{"step": "NbF3* → NbF2* + F*", "face": "NbSi₂(10-12)", "about": "Part of a network of reactions for the thermal atomic layer deposition of NbSi2 on itself. The slab was cut from the crystal at rev-vdW-DF2's lattice (a = 4.810, c = 6.607 Å), and is 7.6 Å thick, with its lowest 52% of atoms held and Si outermost. In rev-vdW-DF2 it had the lowest surface energy, by only 1 to 3%, of 24 endings of 6 low-index faces that aren't polar, each in its smallest cell, at chemical potentials midway between those of the film's equilibria with its two neighbouring solids. In rev-vdW-DF2's tests of this slab with Cl, CO and an adatom, a finer k-mesh than the energies' moved an energy of adsorption by up to 0.006 eV (0.5%), a wider cell (where the site was the same) by 0.01 eV (1.0%), and more held layers by 0.03 eV (2.5%), where the percentages are of those energies' mean size.", "method": "Plane-wave PAW DFT in our DFT code. rev-vdW-DF2 made the structures and vibrations, from starts that learned potentials proposed, and r²SCAN+rVV10, optB88-vdW and RPBE are single points on those structures. optB88-vdW is close kin to rev-vdW-DF2, so their agreement shows little, and RPBE has no dispersion, so it binds large fragments too weakly. A star marks what is adsorbed. Each fragment is alone in its cell on a clean face, where a film that grows is crowded and rough. Energies are electronic, with no zero-point energy unless they say so. The slab is Nb27Si60, with its lowest 45 atoms held, in a cell of 1.53 nm² by 25 Å, with a dipole correction. Its k-mesh is 2×2 shifted for structures and 3×3 shifted for energies, which are extrapolated from a Gaussian smearing of 0.2 eV. Each energy had a search for lower electronic states. rev-vdW-DF2's also tested for a magnet, and the other methods have spin only where it found one. Wavenumbers are with the slab held still, so by the reduced mass the stretch of a bond to one of its atoms is too low, by up to about half where that atom is much the lighter. Reactants and products are each at their lowest found, and apart, from runs that aren't among those timed here. Atoms count as bonded within 1.22 times the sum of their covalent radii plus 0.1 Å, and hollows of different stacking aren't told apart.", "search": "The learned potential PET-MAD began 18 scans and 40 guesses with the bonds half made, and refined the lowest, which it also tried at 24 other places. Another learned potential climbed from 32 copies of the lowest tops. DFT tried 2 of the lowest paths, and a lower one may exist. Moves between sites and conformers are taken to be faster than the step. One calculator jumped between all these structures, which is the likely cause of any warning on its trajectory's energy.", "known_errors": ["Against 15 barriers of small molecules on Ru, Rh, Ir and NiAl, derived from measurements (three are those of functionals that match molecular beams, one of them RPBE), the mean absolute error was 0.41 eV (46% of the mean size) in rev-vdW-DF2, 0.50 (55%) in r²SCAN+rVV10, 0.35 (39%) in optB88-vdW and 0.16 (18%) in RPBE. On average rev-vdW-DF2 put the 7 from the gas 0.56 eV (77%) too low, the 5 splittings on the surface 0.29 eV (31%) too low and the 3 recombinations 0.28 eV (22%) too high. In rev-vdW-DF2, 29 differences between them of over 0.2 eV (0.87 on average) were 58% off, and 86% had the right sign. So rev-vdW-DF2 missed our pass mark (0.2 eV and 25%, with differences under 50% off and 85% right in sign). RPBE met it. Trends between faces are barely tested. No measured case had a halogen, a precursor or a large ligand, or was on Mo or a silicide.", "In all 26 whole reactions that were checked against tabulated enthalpies (of metal halides, carbonyls and RuO₄), all four methods put the way from the gaseous precursor to the film too far uphill, by a mean 1.6 to 1.9 eV a molecule (47% to 57% of the mean size). Their spread doesn't show this error, and how it's shared among the steps is unknown.", "A random 162 steps were searched again on PET-MAD alone, about three times as hard and from another seed. In rev-vdW-DF2 its top was over 0.1 eV lower (about 14% of a typical barrier) in 24, and that much higher in 11. Only 10 of the lower ones were converged saddles that lead to the products, and those were at most 0.5 eV lower.", "As a test of the program alone, VASP made r²SCAN+rVV10 single points on the same structures for 1099 steps of smaller fragments without spin. Its barriers differed from our DFT code's by a mean 0.004 eV (0.6% of their mean size), and by at most 0.03."], "outcome": "On the lowest proposed path DFT found no saddle, and its start relaxed straight to the products. The top is no stationary point: DFT relaxed it with its reacting coordinates held where PET-MAD's path was highest, and with springs on any other bond within the adsorbate that was about to part.", "top_above_the_reactants_eV": {"rev-vdW-DF2": 0.08, "r²SCAN+rVV10": 0.22, "optB88-vdW": 0.12, "RPBE": 0.01, "range": "0.21 eV, 195% of their mean size (0.14 eV without RPBE)"}, "reaction_energy_eV": {"rev-vdW-DF2": -0.15, "r²SCAN+rVV10": -0.22, "optB88-vdW": -0.13, "RPBE": -0.2, "range": "0.09 eV, 51% of their mean size (0.09 eV without RPBE)", "signs": "agree"}, "rates": {"about": "By transition-state theory, at kT/h over the highest in free energy of the top and the two sides, with no tunnelling, diffusion or count of equivalent paths. Where two fragments meet, a constant is per site, and is to be multiplied by both coverages. The adsorbate's atoms vibrate harmonically on a rigid slab, with imaginary modes and those under 50 cm⁻¹ raised to that, which understates the entropy of what is loosely bound.", "°C": [200, 300, 400], "forward": {"rev-vdW-DF2_zero_point_change_to_the_top_eV": -0.01, "rev-vdW-DF2_prefactor_over_the_top_at_300_°C_per_s": "3.6e+12", "log10_rate_constant_per_s": {"rev-vdW-DF2": [11.8, 11.9, 12.0], "r²SCAN+rVV10": [10.3, 10.7, 11.0], "optB88-vdW": [11.3, 11.6, 11.7], "RPBE": [12.6, 12.6, 12.6], "range": [2.3, 1.9, 1.6], "range_without_RPBE": [1.5, 1.2, 1.0]}}, "backward": {"rev-vdW-DF2_zero_point_change_to_the_top_eV": 0.0, "rev-vdW-DF2_prefactor_over_the_top_at_300_°C_per_s": "1.8e+12", "log10_rate_constant_per_s": {"rev-vdW-DF2": [9.8, 10.2, 10.5], "r²SCAN+rVV10": [7.6, 8.4, 9.0], "optB88-vdW": [9.6, 10.0, 10.4], "RPBE": [10.1, 10.5, 10.8], "range": [2.5, 2.1, 1.8], "range_without_RPBE": [2.2, 1.8, 1.5]}}}, "in_rev-vdW-DF2": {"apart": {"NbF3*": "Nb to 2 Nb and 4 Si; F to 1 Nb (×2)", "NbF2*": "Nb to 2 Nb and 4 Si; F to 1 Nb", "F*": "F to 1 Nb and 1 Si"}, "along_the_path": {"top": {"eV_against_the_top_on_the_structures_mesh": 0.0, "parting_Nb1–F3_Å": 2.5, "bonded": "Nb to 2 Nb and 5 Si; F to 1 Nb; F to 1 Si"}, "after": {"eV_against_the_top_on_the_structures_mesh": -0.15, "parting_Nb1–F3_Å": 3.58, "bonded": "Nb to 2 Nb and 4 Si; F to 1 Nb; F to 1 Si"}}, "at_the_top": {"bonds_to_the_slab_Å": {"Nb1–Si(s)": [2.59, 2.65, 2.7, 2.85, 3.19], "Nb1–Nb(s)": [3.01, 3.52], "F2–Nb(s)": [2.16], "F3–Si(s)": [1.71]}, "own_bonds_Å": {"Nb1–F2": 2.15, "Nb1–F3": 2.5, "Nb1–F4": 1.89}, "bader_charge_e": -0.65, "bader_charges_e": {"Nb1": 1.56, "F2": -0.71, "F3": -0.87, "F4": -0.62}, "work_function_eV": {"clean": 4.98, "with_it": 5.33}, "d_band_centre_of_the_bonded_atoms_when_clean_eV": 0.64, "largest_move_of_a_slab_atom_Å": 0.25, "wavenumbers_cm-1": "54 74 112 144 152 175 185 205 272 406 485 627", "structure_Å": "Nb1 0.00 0.00 1.11; F2 0.37 2.08 1.50; F3 -0.46 -2.40 1.63; F4 0.36 -0.20 2.96; Si(s) -0.35 -0.14 -1.57; Nb(s) 0.44 2.41 -0.63; Nb(s) -2.76 -1.14 -0.76; Si(s) 1.47 -1.69 -0.64; Si(s) 2.31 0.60 -0.05; Si(s) -1.03 -2.84 0.08; Si(s) -2.03 1.19 0.04"}}, "notes": ["Another path has a saddle in rev-vdW-DF2, at +0.30 eV from this top."], "doubts": ["Some of these results are doubtful; see the notes after them."], "notes_on_the_results": {"doubts": ["NbF3* moves distant atoms of the slab by up to 0.97 Å, so its energy may include a change of the face itself.", "NbF2* moves distant atoms of the slab by up to 0.97 Å, so its energy may include a change of the face itself."]}, "run_times": ["a search for a fragment's poses with the learned potential PET-MAD (91 atoms): 581 s on 16 vCPUs (AMD EPYC).", "a search for a step's saddles with the learned potential PET-MAD (91 atoms): 942 s on 16 vCPUs (AMD EPYC).", "rev-vdW-DF2 search for a saddle and its ends in our DFT code, with the learned potential PET-MAD choosing the steps, 2 runs (91 atoms): 328 to 586 s each on 16 vCPUs (AMD EPYC).", "rev-vdW-DF2 relaxation of a slab in our DFT code (87 atoms): 33 s on 16 vCPUs (AMD EPYC).", "rev-vdW-DF2 single point on a slab in our DFT code, with a search for lower electronic states, 3 runs (87 to 91 atoms): 16 to 269 s each on 16 vCPUs (AMD EPYC).", "r²SCAN+rVV10 single point on a slab in our DFT code, with a search for lower electronic states, 2 runs (87 to 91 atoms): 89 to 169 s each on 16 vCPUs (AMD EPYC).", "optB88-vdW single point on a slab in our DFT code, with a search for lower electronic states, 2 runs (87 to 91 atoms): 37 to 48 s each on 16 vCPUs (AMD EPYC).", "RPBE single point on a slab in our DFT code, with a search for lower electronic states, 2 runs (87 to 91 atoms): 24 to 45 s each on 16 vCPUs (AMD EPYC).", "searches for saddles and their ends with a learned potential, and not DFT (91 atoms): 19 s on one shared H100.", "rev-vdW-DF2 force constants of an adsorbate by finite differences in our DFT code (91 atoms): 384 s on 16 vCPUs (AMD EPYC)."]}